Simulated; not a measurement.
{"material": "amorphous GaNbO₄ on 4H-SiC", "family": "amorphous insulators on GaN and silicon carbide", "design": {"channel": "4H-SiC", "host": "Nb", "guest": "Ga", "share": 0.5, "nitrogen": 0}, "what": "one cell of amorphous GaNbO₄", "formula": "Ga18Nb18O72", "method": "Quenched from the melt with the learned potential PET-MAD, which also gave the vibrations, and relaxed with its cell in r²SCAN (our DFT code). The gap with vibrations is from one snapshot, so its difference from the gap at rest is noisy. A gap is at Γ. It passes over one filled level for every 20 anions, and up to as many empty ones that are spread over fewer than ten atoms. The number of empty levels that are passed over is 3 in r²SCAN, 3 in HSE06, and in dielectric-dependent PBE0 3 at rest and 2 in the snapshot. So those four gaps may not all end on the same level. With 2 empty levels passed over in each, and the same filled ones, the gaps would be 3.96, 5.08, 6.15 and 5.89 eV. Our DFT code is version 0.2.0, and VASP is version 6.6.1, in our patched build r10. PET-MAD gives forces in two ways, as the gradient of its energy and by a quicker direct prediction, which needn't agree with it. This cell was quenched with the gradient, and the glasses in the method's own check against measurements with the direct forces. The optical permittivity is from r²SCAN in VASP.", "check_against_measurements": {"summary": "Barriers for holes were compared with 18 photoemission values from three groups, mostly of simple oxides on GaN. A change of insulator within one group's values was 0.63 eV off, against 1.03 eV for predicting no change, but among the metal oxides alone it was hardly better than predicting no change. Barriers for electrons failed the same check (1.6 eV off, no better than no change), and oxynitrides, the interface's own dipole and the other properties are unchecked.", "properties": {"barrier for holes": {"bar": "missed, with an error in a change of 0.63 eV, where 0.5 was allowed and predicting no change gives 1.03", "least_change_taken_as_resolved": "0.65 eV"}}, "failed": {"barrier for electrons": "an error in a change of 1.63 eV, against a bar of 0.50 and 1.60 for predicting no change"}}, "known_limit": "Against 12 measured cases on GaN and SiC, ten of this method's conduction edges were within about 0.8 eV, as often high as low. MgO's was about 3 eV too low, and that of an oxide of Al and Ti 1.5 eV too high. So a change in the barrier for electrons between insulators was no better than predicting none.", "caveats": ["By our own rule, a cell is partly crystallised if its cations' strongest Bragg peak is over half a perfect crystal's. Glassy ones have 0.15 to 0.4 of it, and some lie between.", "The hybrid's gaps of these glasses can miss those of real films by about 2 eV either way. Silica's is 9.9 eV against a measured 8.9 (Afanas'ev and Stesmans, 2000), and MgO's barriers on GaN are 2.3 eV for holes and 0.1 for electrons, against a measured 1.2 and 2.8 (Supardan and colleagues, 2019)."], "quench_ps": 14.1, "partly_crystallised": false, "density_g_cm3": 4.325, "optical_permittivity_zz": 3.563, "gap_ev": {"r2scan": 3.997, "hse06": 5.116, "dielectric_dependent_pbe0": 6.183, "dielectric_dependent_pbe0_with_vibrations": 5.892}, "cations": {"Ga": {"anions_around": 4.333, "median_bond_angstrom": 1.857}, "Nb": {"anions_around": 5.278, "median_bond_angstrom": 1.927}}, "largest_force_left_ev_angstrom": 0.036, "structure_from_learned_potential": {"lattice_angstrom": [[11.863, 0.0, 0.0], [0.0, 11.863, 0.0], [0.0, 0.0, 11.863]], "sites_fractional": [["O", 0.5937, 0.4096, 0.676], ["O", 0.1298, 0.8125, 0.7187], ["Ga", 0.8663, 0.677, 0.6661], ["O", 0.2648, 0.981, 0.5575], ["O", 0.3636, 0.2193, 0.0003], ["O", 0.1381, 0.1987, 0.1211], ["O", 0.1383, 0.6704, 0.9733], ["O", 0.4637, 0.1013, 0.5902], ["O", 0.1259, 0.2503, 0.665], ["Nb", 0.0667, 0.5362, 0.5318], ["O", 0.3688, 0.5208, 0.3808], ["Nb", 0.997, 0.2253, 0.0506], ["O", 0.5582, 0.2649, 0.0899], ["O", 0.7937, 0.7303, 0.5315], ["O", 0.4261, 0.4612, 0.0698], ["O", 0.878, 0.8216, 0.7154], ["O", 0.9172, 0.2182, 0.1841], ["O", 0.2092, 0.6686, 0.5225], ["Nb", 0.5972, 0.4137, 0.1105], ["O", 0.1038, 0.8655, 0.4712], ["O", 0.9763, 0.8743, 0.9329], ["O", 0.6947, 0.8366, 0.9968], ["Nb", 0.5073, 0.7769, 0.5745], ["Ga", 0.088, 0.8122, 0.0137], ["Nb", 0.0719, 0.5286, 0.9596], ["Ga", 0.0042, 0.8879, 0.7843], ["O", 0.8592, 0.4375, 0.267], ["O", 0.4048, 0.7454, 0.9876], ["Nb", 0.8404, 0.142, 0.5505], ["O", 0.6796, 0.2108, 0.5867], ["Nb", 0.522, 0.1587, 0.9526], ["Nb", 0.3652, 0.395, 0.4749], ["Nb", 0.0463, 0.6676, 0.2563], ["Ga", 0.3033, 0.6581, 0.3929], ["Ga", 0.1648, 0.3324, 0.7956], ["O", 0.2136, 0.0822, 0.3628], ["O", 0.3163, 0.3439, 0.8067], ["O", 0.7665, 0.9822, 0.8287], ["O", 0.5291, 0.3133, 0.8791], ["Ga", 0.9183, 0.2988, 0.3167], ["O", 0.601, 0.8438, 0.4506], ["O", 0.5447, 0.6292, 0.5796], ["Nb", 0.9183, 0.9071, 0.2492], ["Ga", 0.1778, 0.2037, 0.2732], ["O", 0.2154, 0.9012, 0.0235], ["O", 0.9004, 0.1112, 0.9793], ["O", 0.9077, 0.7545, 0.3175], ["Ga", 0.8718, 0.5008, 0.0993], ["Ga", 0.0204, 0.1628, 0.7503], ["O", 0.1995, 0.6773, 0.2791], ["Ga", 0.5999, 0.1014, 0.6596], ["O", 0.7115, 0.4601, 0.4952], ["O", 0.1984, 0.4385, 0.5112], ["Ga", 0.4496, 0.6008, 0.9874], ["O", 0.2858, 0.2437, 0.4822], ["O", 0.7072, 0.6398, 0.3331], ["O", 0.5018, 0.3222, 0.4456], ["O", 0.1972, 0.4201, 0.0266], ["Nb", 0.3676, 0.8877, 0.0436], ["Nb", 0.3531, 0.083, 0.4806], ["O", 0.0193, 0.0163, 0.2829], ["O", 0.5846, 0.6051, 0.066], ["O", 0.0155, 0.5845, 0.3932], ["O", 0.0698, 0.2745, 0.3659], ["O", 0.0733, 0.2333, 0.8804], ["O", 0.2977, 0.3019, 0.2384], ["Nb", 0.2056, 0.8206, 0.5877], ["Ga", 0.6233, 0.3379, 0.5349], ["O", 0.8883, 0.21, 0.679], ["O", 0.3651, 0.7996, 0.6373], ["O", 0.6169, 0.4305, 0.2605], ["O", 0.1065, 0.4733, 0.8164], ["O", 0.5592, 0.1111, 0.8078], ["Nb", 0.7843, 0.9996, 0.9791], ["O", 0.3998, 0.8755, 0.1923], ["Ga", 0.0891, 0.0104, 0.4236], ["Ga", 0.7452, 0.897, 0.7024], ["O", 0.9748, 0.3795, 0.0369], ["Ga", 0.6643, 0.5414, 0.6273], ["O", 0.006, 0.6248, 0.644], ["Ga", 0.1199, 0.2985, 0.5169], ["O", 0.805, 0.9295, 0.3611], ["O", 0.7389, 0.4271, 0.0552], ["O", 0.9779, 0.0822, 0.5043], ["O", 0.455, 0.5471, 0.8446], ["Nb", 0.6786, 0.7323, 0.1081], ["O", 0.3927, 0.4376, 0.6188], ["O", 0.7306, 0.0173, 0.6046], ["Nb", 0.4557, 0.408, 0.776], ["O", 0.661, 0.0892, 0.0116], ["O", 0.827, 0.2423, 0.4276], ["O", 0.0324, 0.0193, 0.7225], ["O", 0.6242, 0.8167, 0.2358], ["O", 0.0357, 0.8063, 0.1632], ["O", 0.9246, 0.5649, 0.9547], ["O", 0.9905, 0.4039, 0.5421], ["Ga", 0.7356, 0.4901, 0.3449], ["O", 0.8071, 0.652, 0.127], ["O", 0.7587, 0.5947, 0.7276], ["Ga", 0.4908, 0.8684, 0.3208], ["O", 0.6035, 0.8395, 0.6826], ["O", 0.8346, 0.9371, 0.1251], ["O", 0.4437, 0.015, 0.9861], ["Nb", 0.7445, 0.7782, 0.3958], ["O", 0.0251, 0.5586, 0.1509], ["O", 0.4425, 0.0097, 0.3776], ["Nb", 0.3136, 0.3384, 0.0852], ["O", 0.4097, 0.768, 0.4156]]}, "structure_after_r2scan": {"lattice_angstrom": [[11.639, 0.329, 0.348], [0.329, 11.597, -0.126], [0.348, -0.126, 11.625]], "sites_fractional": [["O", 0.5962, 0.3873, 0.6528], ["O", 0.1163, 0.8083, 0.7266], ["Ga", 0.871, 0.6466, 0.701], ["O", 0.2379, 0.9789, 0.5543], ["O", 0.3549, 0.2346, 0.9936], ["O", 0.1415, 0.1745, 0.1151], ["O", 0.1423, 0.6796, 0.9635], ["O", 0.4656, 0.9992, 0.5961], ["O", 0.1107, 0.2348, 0.656], ["Nb", 0.0719, 0.521, 0.5264], ["O", 0.3667, 0.5135, 0.3597], ["Nb", 0.0071, 0.2176, 0.0437], ["O", 0.5216, 0.2989, 0.1053], ["O", 0.8126, 0.7589, 0.5832], ["O", 0.4266, 0.4983, 0.0678], ["O", 0.8652, 0.781, 0.7857], ["O", 0.908, 0.2089, 0.1742], ["O", 0.21, 0.6549, 0.5214], ["Nb", 0.5986, 0.4384, 0.0945], ["O", 0.0952, 0.857, 0.4701], ["O", 0.9706, 0.903, 0.9484], ["O", 0.7243, 0.846, 0.0133], ["Nb", 0.5049, 0.7977, 0.5905], ["Ga", 0.0889, 0.8255, 0.0128], ["Nb", 0.0886, 0.5302, 0.9639], ["Ga", 0.9831, 0.8833, 0.793], ["O", 0.8554, 0.4373, 0.257], ["O", 0.4256, 0.766, 0.9741], ["Nb", 0.8308, 0.1149, 0.5493], ["O", 0.6571, 0.17, 0.5604], ["Nb", 0.5187, 0.1732, 0.9508], ["Nb", 0.3758, 0.3875, 0.4583], ["Nb", 0.0498, 0.6782, 0.2613], ["Ga", 0.3089, 0.6586, 0.3862], ["Ga", 0.1772, 0.3048, 0.7806], ["O", 0.2221, 0.1066, 0.3814], ["O", 0.3342, 0.3051, 0.7661], ["O", 0.7604, 0.9807, 0.8411], ["O", 0.5343, 0.3317, 0.8828], ["Ga", 0.9017, 0.2927, 0.3098], ["O", 0.6089, 0.8546, 0.4618], ["O", 0.5525, 0.6452, 0.582], ["Nb", 0.9267, 0.9376, 0.2632], ["Ga", 0.1756, 0.2014, 0.2652], ["O", 0.2113, 0.9181, 0.0021], ["O", 0.8984, 0.1264, 0.9594], ["O", 0.9057, 0.7812, 0.3252], ["Ga", 0.875, 0.4914, 0.0958], ["Ga", 0.9992, 0.1541, 0.7465], ["O", 0.2052, 0.6835, 0.2739], ["Ga", 0.5893, 0.0645, 0.6557], ["O", 0.7138, 0.4557, 0.4744], ["O", 0.1927, 0.3973, 0.497], ["Ga", 0.4511, 0.6126, 0.9597], ["O", 0.3592, 0.2206, 0.5178], ["O", 0.7339, 0.6659, 0.385], ["O", 0.5244, 0.3313, 0.4114], ["O", 0.2119, 0.4361, 0.0477], ["Nb", 0.3612, 0.9038, 0.0407], ["Nb", 0.3617, 0.0673, 0.4866], ["O", 0.0444, 0.0273, 0.2906], ["O", 0.6029, 0.6042, 0.0113], ["O", 0.0147, 0.5933, 0.3984], ["O", 0.055, 0.2846, 0.3475], ["O", 0.0797, 0.211, 0.8698], ["O", 0.2953, 0.3029, 0.2464], ["Nb", 0.1973, 0.8107, 0.5898], ["Ga", 0.6517, 0.3117, 0.4944], ["O", 0.8592, 0.2004, 0.6761], ["O", 0.3508, 0.7992, 0.6479], ["O", 0.6119, 0.4953, 0.2393], ["O", 0.1333, 0.4539, 0.8249], ["O", 0.5464, 0.1165, 0.8021], ["Nb", 0.7911, 0.0134, 0.9883], ["O", 0.3628, 0.8822, 0.1948], ["Ga", 0.1086, 0.011, 0.4405], ["Ga", 0.745, 0.8693, 0.7277], ["O", 0.997, 0.3772, 0.0421], ["Ga", 0.6604, 0.5285, 0.6125], ["O", 0.0178, 0.6041, 0.658], ["Ga", 0.0726, 0.2743, 0.5086], ["O", 0.8338, 0.9692, 0.4093], ["O", 0.748, 0.4108, 0.0447], ["O", 0.9967, 0.1227, 0.5012], ["O", 0.4319, 0.5456, 0.821], ["Nb", 0.6759, 0.7257, 0.0949], ["O", 0.3944, 0.4509, 0.597], ["O", 0.7382, 0.9886, 0.6202], ["Nb", 0.4583, 0.399, 0.756], ["O", 0.6581, 0.1155, 0.0155], ["O", 0.8049, 0.2355, 0.4267], ["O", 0.9783, 0.0072, 0.7034], ["O", 0.5894, 0.793, 0.2193], ["O", 0.0367, 0.8221, 0.1668], ["O", 0.9333, 0.5623, 0.9552], ["O", 0.9708, 0.406, 0.5405], ["Ga", 0.7331, 0.5194, 0.3317], ["O", 0.7941, 0.6362, 0.1481], ["O", 0.7522, 0.562, 0.7228], ["Ga", 0.4702, 0.8659, 0.3083], ["O", 0.5932, 0.8387, 0.7128], ["O", 0.8308, 0.9818, 0.1524], ["O", 0.4468, 0.0289, 1.0], ["Nb", 0.7679, 0.8052, 0.4432], ["O", 0.0302, 0.5716, 0.1506], ["O", 0.455, 0.017, 0.36], ["Nb", 0.338, 0.3559, 0.0988], ["O", 0.4008, 0.7773, 0.4207]]}, "run_times": ["r²SCAN and HSE06 on the channel's crystal in our DFT code (8 atoms): 8 s on 16 vCPUs (Intel Xeon).", "melt and quench of the insulator on the channel with PET-MAD, 10 runs (282 atoms): 918 to 2,003 s each on 16 vCPUs (AMD EPYC, Intel Xeon).", "r²SCAN relaxation of the stack in our DFT code, 10 runs (378 atoms): 233 to 570 s each on 16 vCPUs (AMD EPYC, Intel Xeon).", "melt, quench and vibrations of the glass with PET-MAD, on its energy's gradient, 6 runs (108 atoms): 2,719 to 3,807 s each on 4 vCPUs (AMD EPYC).", "r²SCAN relaxation of the glass in our DFT code, 6 runs (108 atoms): 128 to 1,104 s each on 16 vCPUs (AMD EPYC, Intel Xeon).", "levels of the glass in our DFT code, once with HSE06 and twice with dielectric-dependent PBE0, 6 runs (108 atoms): 348 to 615 s each on 16 vCPUs (AMD EPYC, Intel Xeon)."]}